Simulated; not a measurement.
{"formula": "Rb2U2NpS6", "space_group": "C2/m", "property": "plasma frequency and Fermi velocity", "method": {"name": "r²SCAN+rVV10", "program": "The DFT code and BoltzTraP2 26.3.1", "known_error": "In our tests on 28 metals, its plasma frequencies missed the measured ones by 13% in the median and were mostly too high, most of all in the magnets Fe and FeSn, at 1.7 and 2.6 times the measured."}, "notes": ["BoltzTraP2 interpolated the bands from 504 irreducible k-points. The sums over the Fermi surface are at 300 K, without spin–orbit coupling. The plasma frequency is Drude's, unscreened. All electrons are taken to have one mean free path λ, which isn't calculated. Correlations that make electrons heavier are left out.", "In reality an actinide's 5f bands are much changed by spin–orbit coupling and by correlation, which are left out, so these figures are only a rough guide wherever those bands reach the Fermi level.", "These are the figures of the magnetic order that is given, and can change much with that order.", "The remaining notes are on the crystal's structure and ground state.", "A partly filled 5f shell has several states in r²SCAN, and a calculation can end in one that is up to 0.1 eV per atom above the lowest, with another gap and another ranking of the magnetic orders.", "The ground state's moments on uranium and neptunium are the spins alone, without the orbital moments that spin–orbit coupling brings. The real moments on uranium and neptunium, and their order, may be quite different, or they may vanish.", "r²SCAN puts the filled 5f levels of uranium and neptunium too high and the empty ones too low, which can close a gap, and then makes its magnetic order unreliable.", "r²SCAN+rVV10 can give a metal moments that are too large, or that the real one lacks, and can choose the wrong order."], "caution": "Some of these results are doubtful; see the notes after them.", "structure": {"cell": {"a": 7.119, "b": 12.258, "c": 8.07, "beta": 107.02}, "sites": [["Rb", "4g", 0, 0.1662, 0], ["U", "4h", 0, 0.3344, 0.5], ["Np", "2c", 0, 0, 0.5], ["S", "4i", 0.2735, 0, 0.3103], ["S", "8j", 0.2285, 0.1702, 0.6901]], "relaxed_in": "r²SCAN+rVV10", "starting_structure": "a calculated one from the Alexandria database"}, "values": {"plasma_frequency_eV": 0.34, "rms_fermi_velocity_1e5_m_per_s": 1.12, "resistivity_times_mean_free_path_1e-16_ohm_m2": 588, "lowest_plasma_frequency_eV": 0.05, "highest_plasma_frequency_eV": 0.51, "resistivity_times_mean_free_path_along_best_axis_1e-16_ohm_m2": 292, "resistivity_times_mean_free_path_along_worst_axis_1e-16_ohm_m2": null, "spin_polarisation_of_current_percent": 100}, "ground_state": {"method": "r²SCAN+rVV10", "program": "dft", "energy_above_hull_meV_per_atom": 8, "magnetic_order": "ferromagnetic", "kind_of_order_is_decided_in_this_method": false}, "notes_on_the_results": {"notes": ["The plasma frequency is 0.51 eV along b, 0.30 along a and 0.05 normal to the ab plane, with a root mean square of 0.34.", "The resistivity times λ is 292 × 10⁻¹⁶ Ω m² along b, 633 along a and 10000 normal to the ab plane, with a harmonic mean of 588. A product of over 999 isn't given as a value, since it is only rough, and the k-mesh's noise can make it far too low.", "The mean plasma frequency is 0.34 eV for the majority spin and 0.00 eV for the minority spin, which add in squares. In these sums the two spins have 0.11 and 0.00 states per eV and atom. With one relaxation time, the current's spin polarisation is 100%, in favour of the majority spin.", "A plasma frequency under 0.2 eV may be mostly the k-mesh's noise.", "In this method it has few carriers, whose number rests on a slight overlap of the bands, so these figures are only rough.", "The remaining notes are on the crystal's structure and ground state.", "The magnetic order is undecided, since the states that were compared may fill their orbitals differently.", "The ground state's bands, in r²SCAN+rVV10, touch or overlap only slightly, and that functional can close a real gap.", "Spin–orbit coupling takes the ground state's density of states at the Fermi level from 0.14 to 0.00 per eV per atom."]}, "run_times": {"this_property": ["r²SCAN+rVV10 single point with band energies, 5 runs (11 atoms, 294 k-points, spin-polarised): from 4.5 min (bands at 320 k-points) to 14 min (bands at 72 k-points) on 16 vCPUs, summing to 50 min.", "BoltzTraP2, band interpolation and Boltzmann transport, 3 runs (11 atoms, 6 bands): from 2 s (72 irreducible k-points) to 3 s (504 irreducible k-points) on 4 vCPUs (Intel Xeon), summing to 8 s.", "Together these used 13 vCPU-hours."]}}